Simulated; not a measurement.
{"title": "GeH₄(g) + Cl* → H* + GeH₃Cl(g), at a surface Ge atom on Cl-covered Ge(111)", "sort": "exchange with a surface group", "process": "epitaxy on Ge from the vapour, or its doping, pretreatment or contamination", "equation": "GeH₄(g) + Cl* → H* + GeH₃Cl(g)", "surface": "Cl-covered Ge(111): unreconstructed. Each dangling bond bears Cl. The site is a surface Ge atom. In the equation, * marks a group on the surface.", "molecules": ["germane"], "series": [{"series": "exchange with a surface group, as the crystal changes (reaction: GeH₄(g) + Cl* → H* + GeH₃Cl(g); face: (111); cover of the other sites: Cl)", "what_changes": "the crystal", "here": "Ge, at a surface Ge atom"}, {"series": "exchange with a surface group, as the face changes (reaction: GeH₄(g) + Cl* → H* + GeH₃Cl(g); crystal: Ge; cover of the other sites: Cl; at a surface Ge atom)", "what_changes": "the face", "here": "(111)"}, {"series": "exchange with a surface group, as the reaction changes (crystal: Ge; face: (111); cover of the other sites: Cl; at a surface Ge atom)", "what_changes": "the reaction", "here": "GeH₄(g) + Cl* → H* + GeH₃Cl(g)"}], "method": {"slab": "The slab has 8 atomic layers, and was built at the bulk's r²SCAN+rVV10 lattice constants. Its lowest two layers are held, as is the underside's ending of H. The top's reconstruction and cover were chosen, and weren't tested against others. For this record DFT relaxed all but the 27 held atoms of the slab's 90 (Ge₇₂H₉Cl₉), in a periodic cell of 12.00 by 12.00 Å at 120° (1.25 nm²) that is 32.5 Å high.", "dft": "Plane-wave PAW DFT in our DFT code, with a cutoff of 510 eV (around which the plane waves fade out), a 2×2 mesh of k-points shifted from Γ by 0.5 and 0.5 of a step, Gaussian smearing of 0.02 eV and a dipole correction. Each gas is one molecule in a box, at the same cutoff. Structures were converged on r²SCAN+rVV10's own forces, to 0.03 eV/Å unless a doubt says otherwise, by our optimiser, in which a learned potential only chooses the next point. Each energy is then a single point with a search for lower electronic states, magnetic ones included. The values in HSE06-D3(BJ), rev-vdW-DF2 and RPBE are such single points on r²SCAN+rVV10's structures, and not those methods' own minima or saddles. RPBE has no dispersion term, so can put a state that dispersion binds, as it does a large adsorbed molecule, far too high. The values on a finer k-mesh are single points on the same structures. VASP 6.6.1 repeated r²SCAN+rVV10's single points, with its own PAW datasets and a cutoff of 600 eV.", "search": "Paths were searched with the potential PET-MAD (PET-MAD-S 1.6, learned from r²SCAN without spin), with D3(BJ) added. From 1 choice of reacting atoms it relaxed 112 poses with the bonds half made, tried to climb from 18 of them to saddles, and drove the bonds from 10 other starts, and found 11 paths, repeats included. 3 of the lowest paths were then tried in DFT. The record gives one that runs downhill from the gas if there is one, and otherwise the lowest, preferring those without side reactions. Each saddle has a negative curvature in DFT, and was followed down on both sides. A lower path, or another reaction altogether, may exist. Any barrier between the gas and the path's start wasn't searched for in DFT.", "clusters": "A value “on a cluster” is the slab's in HSE06-D3(BJ), plus the named method's less HSE06-D3(BJ)'s on H13ClGe5, which is cut from each structure around the reacting atoms, with H on its 9 cut bonds. A gas is its own cluster. Those runs are our DFT code's, all-electron and scalar-relativistic, with the functionals in x2c-TZVPPall with added diffuse functions, and with no counterpoise correction. CCSD(T) is on restricted Hartree–Fock orbitals, with a frozen core and frozen natural orbitals, in x2c-TZVPPall, and MP2 adds the step to x2c-QZVPPall with diffuse functions, without extrapolating. Whatever the cluster leaves out, such as most of a molecule's binding by dispersion, stays the hybrid's. As a test of the cut, the change from r²SCAN+rVV10 to HSE06-D3(BJ) in the barrier differs by 0.02 eV between cluster and slab, or 1% of that value.", "zero_point_terms": "They are harmonic, from the vibrations of 10 atoms at and around the reacting bonds, with all the others held. Each is for r²SCAN+rVV10's own states, and needn't suit a method whose value is between others.", "warnings": "The optimiser's points go through the program's interface for dynamics, which can warn of a trajectory's energy whenever the search jumps to an unrelated structure. A real change of electronic state at a given structure shows against its single point, and is then listed as a doubt."}, "known_errors": ["This sort of step hasn't been checked against measurements. Where 17 of our saddles' energies from the gas were set against experiments, mostly for small molecules on silicon and metals, r²SCAN+rVV10 was off by 0.38 eV on average (70% of their mean size), and too low in 16. On the same structures the error was 0.30 eV (55%) in rev-vdW-DF2, 0.28 eV (51%) in RPBE.", "In 94 random steps of this kind, a second search with two to four times the tries found a path more than 0.1 eV lower, or one with no barrier, in 6, where barriers averaged 1.0 eV. Six slower ones hadn't ended, and neither search can find a mechanism that wasn't among its routes.", "On our structures, mostly of non-metals, VASP's single points repeated 133 of r²SCAN+rVV10's barriers to 0.008 eV on average (1% of their mean size), and 159 reaction energies to 0.012 eV (1%). A finer k-mesh moved such values by under 0.01 eV on average (under 1%), and by 0.17 eV at most.", "Energies are electronic ones, extrapolated to no smearing, with no zero-point, thermal or entropy terms and no spin–orbit coupling. They hold for this slab and coverage, and the slab's size wasn't varied for this case."], "reacting_bonds": {"site_and_mechanism": "the two bonds swap partners", "bonds_to_form": ["H92–Ge5", "Ge91–Cl89"], "bonds_to_break": ["H92–Ge91", "Ge5–Cl89"]}, "outcome": "One saddle was found on the path.", "values": [{"quantity": "barrier", "definition": "The energy of the saddle less that of the adsorbed complex. The path itself starts 0.05 eV above the latter, and no barrier between those two was calculated.", "eV": {"r²SCAN+rVV10": 1.79, "CCSD(T) on a cluster": 2.1, "HSE06-D3(BJ)": 1.79, "rev-vdW-DF2": 1.65, "RPBE": 2.22, "ωB97M-V on a cluster": 2.02, "r²SCAN+rVV10 on a finer k-mesh": 1.8, "r²SCAN+rVV10 in VASP": 1.8}, "agreement": "The slab's 3 methods with dispersion span 0.14 eV, or 8% of r²SCAN+rVV10's value.", "zero_point_term_to_add_eV": {"r²SCAN+rVV10": -0.02}}, {"quantity": "saddle's energy from the gas", "definition": "The energy of the saddle less that of the reactants apart. It's negative where the saddle lies below the gas's level.", "eV": {"r²SCAN+rVV10": 1.65, "CCSD(T) on a cluster": 1.92, "HSE06-D3(BJ)": 1.6, "rev-vdW-DF2": 1.52, "RPBE": 2.3, "ωB97M-V on a cluster": 1.85, "r²SCAN+rVV10 on a finer k-mesh": 1.66, "r²SCAN+rVV10 in VASP": 1.65}, "agreement": "The slab's 3 methods with dispersion agree on the sign, and span 0.13 eV, or 8% of r²SCAN+rVV10's value. RPBE, without dispersion, has the same sign as r²SCAN+rVV10.", "zero_point_term_to_add_eV": {"r²SCAN+rVV10": 0.01}}, {"quantity": "reverse barrier", "definition": "The energy of the saddle less that of the path's end.", "eV": {"r²SCAN+rVV10": 1.89, "CCSD(T) on a cluster": 2.23, "HSE06-D3(BJ)": 1.92, "rev-vdW-DF2": 1.74, "RPBE": 2.41, "ωB97M-V on a cluster": 2.15, "r²SCAN+rVV10 on a finer k-mesh": 1.9, "r²SCAN+rVV10 in VASP": 1.89}, "agreement": "The slab's 3 methods with dispersion span 0.18 eV, or 10% of r²SCAN+rVV10's value.", "zero_point_term_to_add_eV": {"r²SCAN+rVV10": -0.03}}, {"quantity": "largest rise", "definition": "Each method's own largest rise from one state to a later one, between the reactants and the products, among the states that it calculated. In r²SCAN+rVV10 it's from the adsorbed complex to the saddle.", "eV": {"r²SCAN+rVV10": 1.79, "CCSD(T) on a cluster": 2.1, "HSE06-D3(BJ)": 1.79, "rev-vdW-DF2": 1.65, "RPBE": 2.3, "ωB97M-V on a cluster": 2.02, "r²SCAN+rVV10 on a finer k-mesh": 1.8, "r²SCAN+rVV10 in VASP": 1.8}, "agreement": "The slab's 3 methods with dispersion span 0.14 eV, or 8% of r²SCAN+rVV10's value.", "zero_point_term_to_add_eV": {"r²SCAN+rVV10": -0.02}}, {"quantity": "adsorption energy", "definition": "The energy of the adsorbed complex less that of the reactants apart. It's negative where the gas binds, before it reacts. Only places near the reacting sites were searched.", "eV": {"r²SCAN+rVV10": -0.14, "CCSD(T) on a cluster": -0.18, "HSE06-D3(BJ)": -0.19, "rev-vdW-DF2": -0.13, "RPBE": 0.07, "ωB97M-V on a cluster": -0.18, "r²SCAN+rVV10 on a finer k-mesh": -0.14, "r²SCAN+rVV10 in VASP": -0.15}, "agreement": "The slab's 3 methods with dispersion agree on the sign, and span 0.06 eV, or 43% of r²SCAN+rVV10's value. RPBE, without dispersion, has the opposite sign to r²SCAN+rVV10.", "zero_point_term_to_add_eV": {"r²SCAN+rVV10": 0.02}}, {"quantity": "reaction energy", "definition": "The energy of the products apart less that of the reactants apart. It's negative where the step releases energy. The surface after was relaxed from this path's end, and may not be in its lowest form.", "eV": {"r²SCAN+rVV10": 0.01, "CCSD(T) on a cluster": 0.01, "HSE06-D3(BJ)": 0.03, "rev-vdW-DF2": 0.04, "RPBE": -0.19, "ωB97M-V on a cluster": 0.01, "r²SCAN+rVV10 on a finer k-mesh": 0.01, "r²SCAN+rVV10 in VASP": 0.02}, "agreement": "The slab's 3 methods with dispersion agree on the sign, and span 0.03 eV.", "zero_point_term_to_add_eV": {"r²SCAN+rVV10": 0.02}}, {"quantity": "reaction energy before anything leaves", "definition": "The energy of the path's end less that of the reactants apart.", "eV": {"r²SCAN+rVV10": -0.24, "CCSD(T) on a cluster": -0.31, "HSE06-D3(BJ)": -0.32, "rev-vdW-DF2": -0.23, "RPBE": -0.12, "ωB97M-V on a cluster": -0.31, "r²SCAN+rVV10 on a finer k-mesh": -0.25, "r²SCAN+rVV10 in VASP": -0.24}, "agreement": "The slab's 3 methods with dispersion agree on the sign, and span 0.09 eV, or 38% of r²SCAN+rVV10's value. RPBE, without dispersion, has the same sign as r²SCAN+rVV10.", "zero_point_term_to_add_eV": {"r²SCAN+rVV10": 0.04}}, {"quantity": "desorption energy of what leaves", "definition": "The energy of the products apart less that of the path's end. It includes the surface's relaxation afterwards, and no barrier to it was searched for.", "eV": {"r²SCAN+rVV10": 0.25, "CCSD(T) on a cluster": 0.32, "HSE06-D3(BJ)": 0.35, "rev-vdW-DF2": 0.26, "RPBE": -0.08, "ωB97M-V on a cluster": 0.31, "r²SCAN+rVV10 on a finer k-mesh": 0.25, "r²SCAN+rVV10 in VASP": 0.26}, "agreement": "The slab's 3 methods with dispersion agree on the sign, and span 0.10 eV, or 40% of r²SCAN+rVV10's value. RPBE, without dispersion, has the opposite sign to r²SCAN+rVV10.", "zero_point_term_to_add_eV": {"r²SCAN+rVV10": -0.01}}], "rate_constants": {"about": "log₁₀ of rates in s⁻¹ over one saddle at one site, by harmonic transition-state theory. Each takes its method's energies, and r²SCAN+rVV10's quantum vibrations of the atoms that the zero-point terms cover, with those under 50 cm⁻¹ raised to that. The spread is that of the methods with dispersion. It isn't the whole error, since tunnelling, other paths, anharmonic motion and the other atoms' entropy are left out. None is given where a barrier is too low for the theory, or from a molecule that the method binds by under 3kT. They haven't been checked against measurements, and aren't rates of growth or etching.", "tables": [{"of": "From the gas over the saddle. It's for a free site and an ideal gas at 1 Torr, and holds while adsorbed molecules mostly desorb again. None is given where they would mostly fill the site.", "rates": [{"celsius": 300, "log10_per_second": {"r²SCAN+rVV10": -12.4, "CCSD(T) on a cluster": -14.8, "HSE06-D3(BJ)": -12.0, "rev-vdW-DF2": -11.3, "RPBE": -18.1, "ωB97M-V on a cluster": -14.2}, "spread_in_decades": 3.5}, {"celsius": 400, "log10_per_second": {"r²SCAN+rVV10": -10.2, "CCSD(T) on a cluster": -12.2, "HSE06-D3(BJ)": -9.8, "rev-vdW-DF2": -9.2, "RPBE": -15.0, "ωB97M-V on a cluster": -11.7}, "spread_in_decades": 3.0}, {"celsius": 500, "log10_per_second": {"r²SCAN+rVV10": -8.5, "CCSD(T) on a cluster": -10.3, "HSE06-D3(BJ)": -8.2, "rev-vdW-DF2": -7.6, "RPBE": -12.7, "ωB97M-V on a cluster": -9.8}, "spread_in_decades": 2.7}]}, {"of": "From the adsorbed complex over the saddle. The molecule can desorb instead, so this doesn't rank gases by how readily they react.", "rates": [{"celsius": 300, "log10_per_second": {"r²SCAN+rVV10": null, "CCSD(T) on a cluster": -7.5, "HSE06-D3(BJ)": -4.8, "rev-vdW-DF2": null, "RPBE": null, "ωB97M-V on a cluster": -6.8}}]}, {"of": "Backwards from the path's end over the saddle. The molecule can desorb instead, so this doesn't rank gases by how readily they react.", "rates": [{"celsius": 300, "log10_per_second": {"r²SCAN+rVV10": -4.9, "CCSD(T) on a cluster": -7.8, "HSE06-D3(BJ)": -5.1, "rev-vdW-DF2": -3.6, "RPBE": null, "ωB97M-V on a cluster": -7.2}, "spread_in_decades": 4.2}, {"celsius": 400, "log10_per_second": {"r²SCAN+rVV10": -2.5, "CCSD(T) on a cluster": -5.0, "HSE06-D3(BJ)": -2.7, "rev-vdW-DF2": -1.3, "RPBE": null, "ωB97M-V on a cluster": -4.4}, "spread_in_decades": 3.7}, {"celsius": 500, "log10_per_second": {"r²SCAN+rVV10": -0.7, "CCSD(T) on a cluster": -2.8, "HSE06-D3(BJ)": -0.8, "rev-vdW-DF2": 0.3, "RPBE": null, "ωB97M-V on a cluster": -2.4}, "spread_in_decades": 3.1}]}]}, "states": {"about": "All of these are r²SCAN+rVV10's, unless a key names another method. An atom's number is its place in the cell, and a bonded neighbour is any atom within about 1.3 times the sum of the covalent radii, which at a saddle can be a mere contact. Energies count from the surface before the step, with any arriving gas far away. An imaginary wavenumber is from DFT's curvature along a direction that the optimiser's model gave, so its size is a lower limit. Stiff vibrations are the harmonic ones above 1300 cm⁻¹, of the atoms around the reacting bonds alone. Bader's charges are left out where their basins were doubtful, and on a slab with covalent bonds between like atoms, where their signs can mislead. Löwdin's are on another scale, and are too positive by the electrons that their orbitals miss, as their mean shows. A slab's gap and edges are those of the whole thin slab at its k-points, surface states and underside included, so they aren't the material's own. Those points omit Γ, so they can overstate even the slab's gap, and serve only to compare states. Where a molecule has no bound empty level, its LUMO is a state of its box. The dipole is the whole cell's, and is positive where its positive end is on top.", "in_order": [{"state": "the surface before the step", "is": "a minimum", "lengths_Å": {"Ge5–Cl89": 2.15}, "bonded_neighbours_Å": {"Ge5": "Cl89 2.15, Ge18 2.44, Ge14 2.44, Ge17 2.44", "Cl89": "Ge5 2.15"}, "loewdin_charges_e": {"Ge5": 0.34, "Cl89": -0.19, "mean of all atoms": 0.03}, "gap_eV": {"r²SCAN+rVV10": 1.17, "HSE06-D3(BJ)": 1.54}, "band_edges_from_the_vacuum_eV": {"r²SCAN+rVV10": {"highest_filled": -6.24, "lowest_empty": -5.07}, "HSE06-D3(BJ)": {"highest_filled": -6.49, "lowest_empty": -4.95}}, "dipole_e_Å": -1.17}, {"state": "the arriving gas", "is": "a molecule of GeH₄", "lengths_Å": {"H92–Ge91": 1.52}, "stiff_vibrations_per_cm": [2165, 2175, 2176, 2176], "bonded_neighbours_Å": {"Ge91": "H92 1.52, H95 1.52, H94 1.52, H93 1.52", "H92": "Ge91 1.52"}, "loewdin_charges_e": {"Ge91": 0.39, "H92": -0.04, "mean of all atoms": 0.04}, "homo_lumo_gap_eV": {"r²SCAN+rVV10": 8.5, "HSE06-D3(BJ)": 8.66}}, {"state": "the adsorbed complex", "is": "a minimum off the path, the lowest that was found with the gas whole, which may lie at another site", "energy_eV": -0.14, "lengths_Å": {"H92–Ge91": 1.52, "Ge91–Cl82": 3.93, "Ge91–Cl89": 3.96}, "stiff_vibrations_per_cm": [2159, 2169, 2170, 2171], "bonded_neighbours_Å": {"Cl82": "Ge2 2.15", "Cl89": "Ge5 2.16", "Ge91": "H95 1.52, H92 1.52, H94 1.52, H93 1.52", "H92": "Ge91 1.52"}, "loewdin_charges_e": {"Cl82": -0.19, "Cl89": -0.19, "Ge91": 0.37, "H92": -0.04, "mean of all atoms": 0.03}, "gap_eV": {"r²SCAN+rVV10": 1.17, "HSE06-D3(BJ)": 1.54}, "dipole_e_Å": -1.17}, {"state": "the path's start", "is": "a minimum", "energy_eV": -0.09, "lengths_Å": {"H92–Ge5": 4.83, "Ge91–Cl89": 4.27, "H92–Ge91": 1.52, "Ge5–Cl89": 2.16}}, {"state": "the saddle", "is": "a saddle", "energy_eV": 1.65, "lengths_Å": {"H92–Ge5": 1.74, "Ge91–Cl89": 2.55, "H92–Ge91": 1.88, "Ge5–Cl89": 2.37}, "angles_deg": {"Ge91–H92–Ge5": 132, "Cl89–Ge5–H92": 74, "H92–Ge91–Cl89": 68, "Ge5–Cl89–Ge91": 85}, "imaginary_wavenumber_per_cm": 417, "stiff_vibrations_per_cm": [1316, 2136, 2155, 2225], "bonded_neighbours_Å": {"Ge5": "H92 1.74, Cl89 2.37, Ge18 2.45, Ge14 2.47, Ge17 2.55", "Cl89": "Ge5 2.37, Ge91 2.55", "Ge91": "H94 1.51, H95 1.52, H93 1.53, H92 1.88, Cl89 2.55", "H92": "Ge5 1.74, Ge91 1.88"}, "loewdin_charges_e": {"Ge5": 0.32, "Cl89": -0.21, "Ge91": 0.58, "H92": -0.12, "mean of all atoms": 0.03}, "gap_eV": {"r²SCAN+rVV10": 1.09, "HSE06-D3(BJ)": 1.48}, "dipole_e_Å": -0.8}, {"state": "the path's end", "is": "a minimum", "energy_eV": -0.24, "lengths_Å": {"H92–Ge5": 1.53, "Ge91–Cl89": 2.16, "H92–Ge91": 3.59, "Ge5–Cl89": 4.21}, "stiff_vibrations_per_cm": [2093, 2168, 2188, 2192], "bonded_neighbours_Å": {"Ge5": "H92 1.53, Ge18 2.43, Ge14 2.43, Ge17 2.43", "Cl89": "Ge91 2.16", "Ge91": "H95 1.52, H94 1.52, H93 1.52, Cl89 2.16", "H92": "Ge5 1.53"}, "loewdin_charges_e": {"Ge5": 0.13, "Cl89": -0.28, "Ge91": 0.63, "H92": 0.03, "mean of all atoms": 0.03}, "gap_eV": {"r²SCAN+rVV10": 1.2, "HSE06-D3(BJ)": 1.56}, "dipole_e_Å": -0.92}, {"state": "the surface after the step", "is": "a minimum", "lengths_Å": {"H92–Ge5": 1.53}, "stiff_vibrations_per_cm": [2106], "bonded_neighbours_Å": {"Ge5": "H92 1.53, Ge18 2.43, Ge14 2.43, Ge17 2.43", "H92": "Ge5 1.53"}, "loewdin_charges_e": {"Ge5": 0.14, "H92": 0.03, "mean of all atoms": 0.03}, "gap_eV": {"r²SCAN+rVV10": 1.2, "HSE06-D3(BJ)": 1.56}, "band_edges_from_the_vacuum_eV": {"r²SCAN+rVV10": {"highest_filled": -6.16, "lowest_empty": -4.96}, "HSE06-D3(BJ)": {"highest_filled": -6.4, "lowest_empty": -4.84}}, "dipole_e_Å": -1.1}, {"state": "the leaving gas", "is": "a molecule of GeH₃Cl", "lengths_Å": {"Ge91–Cl89": 2.15}, "stiff_vibrations_per_cm": [2168, 2184, 2184], "bonded_neighbours_Å": {"Cl89": "Ge91 2.15", "Ge91": "H93 1.52, H94 1.52, H95 1.52, Cl89 2.15"}, "loewdin_charges_e": {"Cl89": -0.29, "Ge91": 0.65, "mean of all atoms": 0.05}, "homo_lumo_gap_eV": {"r²SCAN+rVV10": 6.65, "HSE06-D3(BJ)": 7.32}}]}, "structures": {"about": "Positions in Å of the reacting groups and the atoms that hold them, with the vacuum along +z. The slab is periodic in its plane, so two bonded atoms may be printed a cell apart. The minima and saddles are r²SCAN+rVV10's.", "the path's start": "Ge5 2.01 5.77 18.10; Ge14 2.01 3.46 17.33; Ge17 0.01 6.92 17.33; Ge18 4.01 6.92 17.33; Cl89 2.01 5.77 20.26; Ge91 4.00 4.59 23.85; H92 4.03 4.61 22.34; H93 3.97 6.01 24.38; H94 2.75 3.85 24.32; H95 5.24 3.88 24.38", "the saddle": "Ge5 2.18 5.69 18.40; Ge14 2.01 3.45 17.37; Ge17 0.15 6.86 17.40; Ge18 4.04 6.91 17.38; Cl89 1.24 6.60 20.38; Ge91 2.83 5.01 21.58; H92 3.10 5.01 19.72; H93 2.57 5.99 22.71; H94 1.89 3.83 21.57; H95 4.32 4.70 21.58", "the path's end": "Ge5 2.01 5.77 18.18; Ge14 2.01 3.50 17.32; Ge17 0.04 6.91 17.32; Ge18 3.98 6.91 17.32; Cl89 1.40 6.38 22.30; Ge91 2.55 4.73 23.10; H92 2.00 5.78 19.71; H93 2.65 4.96 24.59; H94 1.79 3.47 22.75; H95 3.90 4.80 22.41"}, "run_times": ["relaxations with the learned potential PET-MAD and D3(BJ) (90 atoms): 25 s on 8 vCPUs (AMD EPYC).", "search for the step's paths with the learned potential PET-MAD and D3(BJ) (95 atoms): 1,317 s on 16 vCPUs (AMD EPYC).", "r²SCAN+rVV10 relaxation in our DFT code, with the learned potential PET-MAD choosing the steps, 4 runs (90 to 95 atoms): 63 to 170 s each on 16 vCPUs (AMD EPYC, Intel Xeon, Intel Xeon 6975P-C).", "r²SCAN+rVV10 single point in our DFT code, with a search for lower electronic states, 7 runs (90 to 95 atoms): 148 to 788 s each on 16 vCPUs (AMD EPYC, AMD EPYC 9R45, Intel Xeon, Intel Xeon 6975P-C).", "r²SCAN+rVV10 relaxation of a molecule in our DFT code, with the learned potential PET-MAD choosing the steps, 2 runs (5 atoms): 18 to 48 s each on 8 vCPUs (AMD EPYC, AMD EPYC 9755).", "r²SCAN+rVV10 single point of a molecule in our DFT code, with a search for lower electronic states, 4 runs (5 atoms): 19 to 56 s each on 8 vCPUs (AMD EPYC, AMD EPYC 9755).", "r²SCAN+rVV10 search for saddles and their ends in our DFT code, with the learned potential PET-MAD choosing the steps (95 atoms): 1,700 s on 16 vCPUs (AMD EPYC).", "rev-vdW-DF2 single point of a molecule in our DFT code, with a search for lower electronic states, 2 runs (5 atoms): 11 to 28 s each on 8 vCPUs (AMD EPYC, AMD EPYC 9755).", "RPBE single point of a molecule in our DFT code, with a search for lower electronic states, 2 runs (5 atoms): 6 to 15 s each on 8 vCPUs (AMD EPYC, AMD EPYC 9755).", "HSE06-D3(BJ) single point of a molecule in our DFT code, with a search for lower electronic states, 2 runs (5 atoms): 16 to 39 s each on 8 vCPUs (AMD EPYC, AMD EPYC 9755).", "rev-vdW-DF2 single point in our DFT code, with a search for lower electronic states (90 atoms): 441 s on 16 vCPUs (AMD EPYC 9755).", "RPBE single point in our DFT code, with a search for lower electronic states (90 atoms): 308 s on 16 vCPUs (Intel Xeon).", "HSE06-D3(BJ) single point in our DFT code, with a search for lower electronic states (90 atoms): 1,085 s on 16 vCPUs (Intel Xeon).", "r²SCAN+rVV10 single point in our DFT code, with a search for lower electronic states (90 atoms): 361 s on 32 vCPUs (Intel Xeon).", "rev-vdW-DF2 single points on 4 structures in our DFT code, with a search for lower electronic states (95 atoms): 651 s on 16 vCPUs (AMD EPYC).", "RPBE single points on 4 structures in our DFT code, with a search for lower electronic states (95 atoms): 985 s on 16 vCPUs (Intel Xeon).", "HSE06-D3(BJ) single points on 4 structures in our DFT code, with a search for lower electronic states (95 atoms): 7,821 s on 16 vCPUs (Intel Xeon).", "r²SCAN+rVV10 single points on 4 structures in our DFT code, with a search for lower electronic states (95 atoms): 1,504 s on 32 vCPUs (AMD EPYC).", "r²SCAN+rVV10 force constants by finite differences in our DFT code, 5 runs (90 to 95 atoms): 556 to 2,613 s each on 16 vCPUs (AMD EPYC, AMD EPYC 9755, Intel Xeon).", "r²SCAN+rVV10 force constants by finite differences in our DFT code, 2 runs (5 atoms): 53 to 127 s each on 8 vCPUs (AMD EPYC, AMD EPYC 9755).", "single points of a molecule or a capped cluster in HSE06-D3(BJ), ωB97M-V, r²SCAN+rVV10, in a triple-zeta basis, in our DFT code, 7 runs (5 to 19 atoms): 4 to 35 s each on 8 vCPUs (AMD EPYC, AMD EPYC 9755, Intel Xeon).", "CCSD(T) of a molecule or a capped cluster in a triple-zeta basis, with MP2 in a quadruple-zeta one, in our DFT code, 2 runs (14 atoms): 34 to 104 s each on 16 vCPUs (AMD EPYC, Intel Xeon).", "CCSD(T) of a molecule or a capped cluster in a triple-zeta basis, with MP2 in a quadruple-zeta one, in our DFT code, 2 runs (5 atoms): 5 to 8 s each on 8 vCPUs (AMD EPYC, Intel Xeon).", "CCSD(T) of a molecule or a capped cluster in a triple-zeta basis, with MP2 in a quadruple-zeta one, in our DFT code, 3 runs (19 atoms): 49 to 50 s each on 32 vCPUs (AMD EPYC, Intel Xeon)."]}